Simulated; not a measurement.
{"formula": "Cr6O11", "space_group": "P-1", "property": "Bader charges", "method": {"name": "r²SCAN+U (U = 1 eV on Cr), with Bader's analysis of the density", "program": "our DFT code", "known_error": "In our tests on over 100 crystals, our DFT code's and VASP's mean charges of an element differed by 0.01 e in the median, and by about 0.3 e at most, in perchlorates, where our DFT code's match a calculation with all the electrons."}, "notes": ["Sites are numbered by element in the order of the structure's list, and are given only where an element's atoms differ by 0.05 e or more.", "A Bader charge is not an oxidation state: in a salt it's usually smaller, and in an alloy it also counts how the atoms share the space.", "Our own script averages the atoms' charges, and gives any maximum of the density on a bond between two like atoms of a non-metal or metalloid to those atoms.", "Electrons between the atoms, as in an electride, count as an atom's unless the density has a maximum there.", "The remaining notes are on the crystal's structure and ground state.", "r²SCAN+U can choose the wrong magnetic order, or give one to a crystal that really has none."], "caution": "The crystal's structure or ground state is in some doubt; see the notes after the results.", "values": {"mean_charges_e": {"Cr": 2.01, "O": -1.1}, "charges_of_unlike_sites_e": {"Cr1": 1.95, "Cr2": 1.96, "Cr3": 2.07, "Cr4": 2.06, "Cr5": 2.03, "Cr6": 2.01, "O1": -1.18, "O2": -1.07, "O3": -1.06, "O4": -1.06, "O5": -1.21, "O6": -1.2, "O7": -1.08, "O8": -1.07, "O9": -1.05, "O10": -1.04, "O11": -1.07}, "mean_basin_volumes_Å3": {"Cr": 7.1, "O": 11.0}}, "structure": {"cell": {"a": 5.344, "b": 6.94, "c": 9.399, "alpha": 89.67, "beta": 81.16, "gamma": 72.28}, "sites": [["Cr", "2i", 0.1719, 0.3081, 0.0612], ["Cr", "2i", 0.1807, 0.8086, 0.0595], ["Cr", "2i", 0.229, 0.3598, 0.4138], ["Cr", "2i", 0.2316, 0.8604, 0.4126], ["Cr", "2i", 0.3088, 0.4309, 0.759], ["Cr", "2i", 0.3136, 0.9237, 0.7609], ["O", "2i", 0.0134, 0.0925, 0.1118], ["O", "2i", 0.054, 0.4241, 0.2489], ["O", "2i", 0.0998, 0.6397, 0.4736], ["O", "2i", 0.1239, 0.9836, 0.6042], ["O", "2i", 0.1802, 0.2073, 0.8529], ["O", "2i", 0.2152, 0.5449, 0.9644], ["O", "2i", 0.3418, 0.7377, 0.2206], ["O", "2i", 0.3599, 0.0794, 0.3512], ["O", "2i", 0.4084, 0.3006, 0.5754], ["O", "2i", 0.4393, 0.6432, 0.6988], ["O", "2i", 0.4744, 0.8346, 0.9311]], "relaxed_in": "r²SCAN+U (U = 1 eV on Cr)", "starting_structure": "a calculated one from the Materials Project"}, "ground_state": {"method": "r²SCAN+U", "program": "our DFT code", "energy_above_hull_meV_per_atom": 12, "magnetic_order": "ferromagnetic"}, "notes_on_the_results": {"notes": ["The remaining notes are on the crystal's structure and ground state.", "Learned potentials relaxed some other structures of this formula and put them higher, and DFT didn't calculate them, so one may still be lower.", "The crystal comes out as a metal with its U, which suits insulators: a U favours moments, and an order of charges or orbitals that would open a gap can be missed."]}, "run_times": {"this_property": ["Our DFT code, r²SCAN+U single point with Bader charges (34 atoms, 320 k-points, spin-polarised): 5.7 min on 16 vCPUs (AMD EPYC)."]}}